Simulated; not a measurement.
{"formula": "Cs2Tl2CaCl6", "space_group": "C2/m", "property": "refractive index and optical absorption", "method": {"name": "r²SCAN+rVV10 by independent particles, moved to HSE06's gap, without excitons, local fields, phonons or spin–orbit coupling", "program": "dft", "known_error": "In our tests on 54 crystals with direct gaps over 1.2 eV, it missed the refractive index measured below the gap by 3% on average, while Abbe numbers were about a quarter too high, and absorption near the edge was often only half the measured."}, "notes": ["If p, d or f levels of Tl form a band edge, spin–orbit coupling mixes them, which can brighten a weak or forbidden transition, though not one that parity forbids, and can shrink the spread between polarisations.", "The onsets share the error of HSE06's gap. In our tests on ten halides of Tl or Pb, HSE06 without spin–orbit coupling missed the measured gap by 0.3 eV on average, either way.", "In our tests on five halides of Tl or Pb, HSE06's gap with the coupling was 0.4 to 1.0 eV narrower than the measured one.", "Coordinates of k are in the reciprocal axes of the conventional cell.", "The remaining notes are on the crystal's structure and ground state.", "Without spin–orbit coupling, the gap in r²SCAN+rVV10 of a halide of Tl or Pb is typically about 10% too narrow.", "With spin–orbit coupling a gap in r²SCAN+rVV10 is usually too narrow, so it needn't be nearer the real one than the gap without."], "caution": "Some of these results are doubtful; see the notes after them.", "values": {"refractive_index_at_long_wavelengths": 1.75, "electronic_permittivity": 3.07, "refractive_index_at_589_nm": 1.79, "refractive_index_at_589_nm_by_polarisation": {"at 55° from c": 1.77, "along b": 1.8, "at 33° from a": 1.8}, "birefringence_at_long_wavelengths": 0.032, "birefringence_at_589_nm": 0.036, "abbe_number": 29, "onset_of_direct_absorption_at_1_per_μm_eV": 5.06, "onset_above_band_gap_eV": 0.25, "onset_of_direct_absorption_at_10_per_μm_eV": 5.45, "direct_absorption_at_589_nm_per_μm": 0, "efficiency_of_an_ideal_solar_cell_0.5_μm_thick_by_direct_absorption_percent": 0.0}, "structure": {"cell": {"a": 8.622, "b": 13.536, "c": 7.108, "beta": 111.61}, "sites": [["Cs", "4g", 0, 0.3483, 0], ["Tl", "4h", 0, 0.1805, 0.5], ["Ca", "2a", 0, 0, 0], ["Cl", "4i", 0.1741, 0, 0.7472], ["Cl", "8j", 0.211, 0.144, 0.2307]], "relaxed_in": "r²SCAN+rVV10", "starting_structure": "a calculated one from the Alexandria database"}, "ground_state": {"method": "r²SCAN+rVV10", "program": "dft", "energy_above_hull_meV_per_atom": 76, "magnetic_order": "none"}, "notes_on_the_results": {"notes": ["Every transition is moved up by 0.64 eV, which makes the least direct gap 4.90 eV, as in HSE06. The band gap in HSE06 is 4.80 eV, and without phonons nothing is absorbed between the two.", "The transition across r²SCAN+rVV10's least direct gap, at a point near k = (0.56, 0.03, 0), is forbidden or nearly so: its Kane energy 2|p|²/m is under 0.01 eV. The first transition at that point whose mean Kane energy is 1 eV or more lies 0.92 eV higher.", "Some polarisation reaches 1 per μm at 5.02 eV, and at 5.23 eV all of them do, a spread of 0.21 eV. The first polarisation lies perpendicular to the ab plane and the last along a, 89° apart.", "Up to 12 eV, the mean ε₂, smoothed by 0.1 eV, has peaks of 4.9 at 7.0 eV and 2.7 at 10.3 eV.", "Spin–orbit coupling, which is left out, narrows the least direct gap by 0.27 eV, and may move the onsets by as much."]}, "run_times": {"this_property": ["HSE06 single point with band energies (11 atoms, 20 k-points, bands at 5 k-points): 20 s on 16 vCPUs (Intel Xeon).", "r²SCAN+rVV10 single point with independent-particle optics (11 atoms, 48 k-points, 24-point k-mesh for the optics, 119 bands, k·p interpolation between the k-points): 1.7 min on 4 vCPUs (Intel Xeon).", "r²SCAN+rVV10 single point with independent-particle optics (11 atoms, 48 k-points, 1 k-point for the optics, 36 empty bands): 58 s on 4 vCPUs (Intel Xeon).", "Together these used 16 vCPU-minutes."]}}